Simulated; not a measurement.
{"formula": "TiO2", "space_group": "I4_1/amd", "property": "the electronic and static permittivities, Born charges and optical vibrations at Γ", "method": {"name": "a repeat of the dielectric response, starting from the crystal as relaxed in r²SCAN", "program": "VASP 6.6.1", "run_in": "r²SCAN", "the_first_calculation_was_run_in": "r²SCAN", "as_run": ["VASP calculated the response to a field from finite fields, and the vibrations at Γ from displacements in r²SCAN, for the crystal as our DFT code relaxed it."], "by_quantity": ["birefringence: r²SCAN, of the electrons alone, at long wavelengths; in size", "refractive index: r²SCAN, of the electrons alone, at long wavelengths"], "the_first_calculation_in_general": "Perturbation theory gives the electronic permittivity and, except in most magnets, the Born charges. Where it can't take the ground state's functional, another stands in. Harmonic vibrations give the ions' part. Against measurements, r²SCAN's electronic permittivity was typically 5% off (HSE06's 2%), at worst 31% high or 66% low, and the top frequency 3%. Across 120 crystals, r²SCAN's static permittivity was typically 4% off below 20, and 21% above. Our DFT code gives the electrons' response and force constants. A repeat uses VASP. Our own scripts take slopes where runs give only forces or Berry phases, impose symmetry and sum rules, find the modes, and apply Gonze and Lee's formulas.", "caveats": ["VASP's response to a field is on a fixed k-mesh, and unlike our DFT code's has no test of its own error."]}, "notes": ["VASP calculated the response to a field from finite fields, and the vibrations at Γ from displacements in r²SCAN, for the crystal as our DFT code relaxed it.", "VASP's response to a field is on a fixed k-mesh, and unlike our DFT code's has no test of its own error. We set its finite fields up to 2.5 times as strong as those from which VASP warns of tunnelling."], "structure": {"origin_choice": 2, "cell": {"a": 3.778, "c": 9.583}, "sites": [["Ti", "4a", 0, 0.75, 0.125], ["O", "8e", 0, 0.25, 0.0823]], "relaxed_in": "r²SCAN", "starting_structure": "a measured one from the Crystallography Open Database"}, "values": {"electronic_permittivity": 5.99, "static_permittivity": 48.1, "refractive_index": 2.448, "birefringence": 0.085, "lowest_optical_vibration_at_Γ_in_cm⁻¹": 134, "highest_vibration_at_Γ_without_the_longitudinal_shift_in_cm⁻¹": 629, "highest_vibration_at_Γ_with_the_longitudinal_shift_in_cm⁻¹": 858}, "notes_on_the_results": {"notes": ["Electronic permittivity ε∞, with the ions held: 6.13 in the plane of a and b and 5.72 along c, with a mean of 5.99. Well below the gap and above the vibrations, the mean gives a refractive index of 2.448, and the birefringence is 0.085, with the lower index for a field along c.", "Born charges in e, as means over directions: Ti +6.15, O −3.08 (principal values −5.29, −2.82 and −1.12).", "Static permittivity, with the ions free and the cell held: 58.4 in the plane of a and b and 27.3 along c, with a mean of 48.1. Of the 42.1 that the ions add to the mean, 29.7 comes from the vibration at 235 cm⁻¹ (kinetic energy 61% O and 39% Ti), 7.19 from that at 333 cm⁻¹ (60% O and 40% Ti) and 5.22 from that at 422 cm⁻¹ (99% O). The polar vibrations' mean frequency, weighted by what each adds and taken over inverse squares, is 259 cm⁻¹.", "Optical vibrations at Γ, without the longitudinal shift, in cm⁻¹: 134 (×2), 186 (×2), 235* (×2), 333*, 382, 422* (×2), 504, 521, 546, 629 (×2). Those marked * are infrared-active. The lowest one's kinetic energy is 100% Ti, and the highest one's 100% O. With the field that a long polar wave brings, the highest frequency in any direction is 858 cm⁻¹, and that vibration's kinetic energy is 71% O and 29% Ti."]}, "run_times": {"this_calculation": ["VASP, r²SCAN finite-field permittivity and Born charges with their ground state (6 atoms, 6×6×6 k-mesh): 30 min on 16 vCPUs (AMD EPYC).", "VASP, r²SCAN forces in one displaced cell for Γ phonons, 8 runs (6 atoms, 200 k-points): 29 s to 2.0 min each on 16 vCPUs, summing to 7.7 min.", "Together these used 9.9 vCPU-hours."]}}